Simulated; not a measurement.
{"formula": "Ca2Cu3Ga", "space_group": "P6_3/mmc", "property": "optical response and colour of a metal", "method": {"name": "r²SCAN", "program": "dft", "known_error": "In our tests on 21 metals, its reflectance near 633 nm missed the measured one by 4 percentage points in the median, but by 19 to 28 in copper, TiN and AuAl₂, and in an earlier test by 38 in VN."}, "notes": ["The spectrum is that of independent particles, without local fields or spin–orbit coupling. The free electrons' damping isn't calculated, but taken as 0.1 eV. The transitions between bands are smeared by 0.1 eV, and their lifetimes, which would smooth peaks and dips, are left out.", "A reflectance is a flat surface's at normal incidence, and the colour is that of its mirror reflection in daylight. They and ε are means over polarisations. The film is free-standing and has that mean ε, and the sunlight is AM1.5G. The sphere is far smaller than the wavelength, and a value for a range is a mean over photon energy. The dip is the lowest clear local minimum from 390 to 750 nm, and its place is only rough.", "r²SCAN puts the filled d bands of Cu too high, so any transitions from them begin too low, in a true metal by some tenths of an eV.", "The lowest plasmon is taken as the first energy at which ε₁ rises through zero with an ε₂ under 2, or under 5 if that zero is sharp. The strongest peak of energy loss can lie far higher. Over 8 eV ε₁ often grazes zero, so the plasmon can be many eV wide, and another zero could have counted. Its energy hasn't been tested against measurement."], "structure": {"cell": {"a": 5.362, "c": 8.523}, "sites": [["Ca", "4f", "1/3", "2/3", 0.058], ["Cu", "6h", 0.834, 0.668, 0.25], ["Ga", "2a", 0, 0, 0]], "relaxed_in": "r²SCAN", "starting_structure": "a calculated one from the Alexandria database"}, "values": {"unscreened_plasma_energy_of_free_electrons_eV": 3.59, "least_unscreened_plasma_energy_over_polarisations_eV": 3.1, "polarisation_of_plasmon_and_onset": "along c", "lowest_plasmon_eV": 11.83, "interband_onset_eV": null, "reflectance_percent": {"450 nm": 54, "550 nm": 64, "633 nm": 55, "650 nm": 54}, "permittivity_at_633_nm": {"ε1": -2.7, "ε2": 17}, "dip_in_reflectance": {"wavelength_nm": 650, "reflectance_percent": 54}, "interband_ε2": {"0.5 eV": 91, "0.75 eV": 88, "1 eV": 42, "1.25 eV": 23, "1.5 eV": 14, "2 eV": 18, "3 eV": 8.6, "5 eV": 5.0}, "plasmonic_quality_−ε1/ε2_at_633_nm": 0.16, "colour_CIELAB": {"L*": 83, "a*": -5, "b*": 7, "C*": 9}, "sunlight_absorbed_by_an_opaque_piece_percent": 34, "daylight_through_a_10_nm_film_percent": 30, "width_of_hyperbolic_range_eV": 0.0, "absorption_of_a_small_sphere_in_water_um2_per_um3": {"400 to 700 nm": 24, "700 to 1350 nm": 5.4}, "mean_interband_ε2_from_800_to_2500_nm": 49}, "ground_state": {"method": "r²SCAN", "program": "dft", "energy_above_hull_meV_per_atom": 38, "magnetic_order": "none"}, "notes_on_the_results": {"notes": ["The free electrons' plasma energy is 3.59 eV (3.1 across c and 4.4 along c). The plasmon is given for light polarised along c, where the crystal conducts best. With the transitions between bands, the lowest plasmon lies at 11.83 eV, where that polarisation's ε₁ rises through zero and ε₂, with the free electrons' part, is 0.68.", "Up to 8 eV, the mean ε₂ of the transitions between bands has local peaks of 18 at 2.0 eV and 5.8 at 4.7 eV. For light polarised along c, the ε₂ of the transitions between bands is already over 1 at 0.3 eV, the lowest energy that is looked at, so no onset is given. A clear window, in which it stays under 1 just above the plasmon, is looked for only where the plasmon lies under 5 eV.", "Between 0.5 and 5 eV, a small sphere of it in water absorbs with its most prominent peak at 4.04 eV, where its cross-section for each volume is 82 μm² per μm³ and ε is −2.8 + 4.4i for the polarisation that absorbs most. The sphere's plasmon needs ε₁ near −3.5 and a small ε₂.", "From 4.21 eV to 4.64 eV, ε₁ is negative for one polarisation and positive for another. But to count as hyperbolic it has to be larger in size than ε₂ in both, and no such range is 0.05 eV wide. Within that stretch it comes nearest at 4.48 eV, where ε is 0.71 + 5.6i across c and −1.0 + 4.3i along c."]}, "run_times": {"this_property": ["r²SCAN single point with independent-particle optics (12 atoms, 320 k-points, 175 bands, k·p interpolation between the k-points): 78 s on 4 vCPUs (AMD EPYC)."]}}